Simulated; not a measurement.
{"property": "the formation energy and dipole of a step, from a vicinal face", "crystal": "fcc Ir", "terrace": "(110)", "step": "the step along [1-12]", "vicinal_face": "(13 11 -1)", "PBEsol_sizes_ang": {"terraces' width": 13.29, "step's period": 4.7, "step's height": 1.36}, "series": ["The step along [1-12] on Ir(110), by the terraces' width", "The step along [1-12] between (110) terraces, on the (13 11 -1) faces of fcc crystals, by the crystal"], "method": "Plane-wave PAW DFT in VASP 6.6.1, in r²SCAN+rVV10, PBEsol, RPBE and LDA, with the dataset Ir (made for PBE), a cutoff of 400 eV and 0.3 eV of first-order Methfessel–Paxton smearing, from which the energies are extrapolated to none. In rVV10, b is 11.95. PBEsol relaxed the atoms, keeping their symmetry, until no force passed 0.004 eV/Å, with rough real-space projectors and 12 k-points in the whole zone. Each method's energy is a single point on that structure, stretched to the method's own bulk lattice, on 64 k-points in PBEsol and as dense a mesh in the others. Each slab's energy includes a small correction for the truncation of its Ewald sum. The runs have no spin. There is no spin–orbit, zero-point or thermal term. No reconstruction was tried, though some real faces and edges have one.", "definitions": "A vicinal face is a regular staircase of terraces and steps, each one layer high. The step's energy is the face's energy less that of its terraces, for each period or length of step, so it includes the steps' interaction at this spacing. The terraces' part is read from a straight line through the energies of relaxed flat slabs of 10 to 24 layers, whose single points have 1050 k-points, at as many Ir atoms for the area projected on the terrace. That fit, and the mean that gives the terrace's work function, weight the thicker slabs more. The dipole is the fall in the work function from the flat terrace's, times the face's area for each period of step and the vacuum's permittivity, and is positive with its positive end outward. Each slab was cut from the bulk crystal with a centre of inversion, so that its two faces are alike, and no atom is held. Lengths are in Å, and atoms are listed from the outermost in. Neighbours are those within 3.25 Å as cut. An atom's move and the mean change in its distances to them are from the slab as cut. Its d centre is the mean energy of its filled d states, relative to the Fermi level.", "known_errors": "This method missed our check against 13 measured step energies, some of which are free energies at high temperature. r²SCAN+rVV10's median error was 17% (PBEsol 11%, LDA 14%, RPBE 41%), within our mark of 20%, but only 61% of clearly different pairs came in the right order, where we asked for 80%. Its eight values on Cu, Ag, Pt and Pb were all within 20%, and two on TiN(100) within 31%. On Nb(110) it was five times the measured value, whose surface probably held oxygen. Its dipoles were 28% under the measured one on Cu(111), and 76% under on Pt(111). In PBEsol tests, steps' energies on Cu(111), Cu(100), Ru(0001), Mo(110) and Ir(111) stayed within ±1.5% in slabs 16 to 24 Å thick. Al's were up to 17% higher at 18 Å than at 24 Å with a denser k-mesh and wider smearing, and their dipoles were up to 3.5 times as large, or of the other sign. From 24 to 36 Å, four of Al's then stayed within ±3%, though their dipoles still moved by 10 to 28%. One on Ir(110) varied by ±9% from 18 to 30 Å, one on Pb(100) by ±10% from 18 to 24 Å, and one on Pb(111) by ±13% from 18 to 36 Å. On wide terraces of Cu and Ag, a k-mesh 1.7 times as dense each way moved them by 1 to 3%. Relaxing in each method moved those on Cu, Ru, Mo and TiN(100) by at most 0.5%. None of 13 steps found a lower structure when shaken in a cell twice as long.", "step_energy_meV_per_period": {"r²SCAN+rVV10": 285, "PBEsol": 283, "RPBE": 221, "LDA": 290}, "step_energy_meV_per_ang": {"r²SCAN+rVV10": 60.5, "PBEsol": 60.2, "RPBE": 46.3, "LDA": 61.9}, "agreement": "The methods agree on its sign, and their range is 26% of their mean.", "changes_in_PBEsol's_energy_per_period_in_numerical_checks": {"a slab about 18 Å thick in place of 24": "-45 meV (16%)", "a k-mesh about 1.25 times as coarse each way": "+7 meV (3%)", "the two flat slabs of the nearest thicknesses in place of the line through all": "-16 meV (6%)"}, "trial_with_spin": "In r²SCAN+rVV10, on the relaxation's k-mesh and begun with 1 μB on each transition-metal atom, the thinner slab kept up to 0.17 μB on an atom, and changed in energy by -1 meV for each period of step, with its terrace and all that lies beneath.", "vicinal_face's_surface_energy_J_per_m2": {"r²SCAN+rVV10": 3.584, "PBEsol": 3.397, "RPBE": 2.66, "LDA": 3.558}, "vicinal_face's_work_function_eV": {"r²SCAN+rVV10": 5.04, "PBEsol": 5.07, "RPBE": 4.81, "LDA": 5.31}, "step_dipole_debye_per_period": {"r²SCAN+rVV10": -0.061, "PBEsol": -0.051, "RPBE": -0.057, "LDA": -0.047}, "change_in_PBEsol's_dipole_on_the_thinner_slab": "+0.040 debye (78%)", "in_PBEsol": {"missing_neighbours_per_period_beyond_the_terraces'": 1.0, "estimate_from_the_terrace's_energy_and_square_roots_of_neighbour_counts_meV_per_period": 377, "fall_in_the_step's_energy_by_relaxation_meV_per_period": 71, "slab": {"face": "(13 11 -1)", "atoms": {"Ir": 106}, "thickness_in_the_terrace's_layers": 17.7, "cell_ang": [[4.697, 0.0, 0.0], [2.349, 13.355, 0.0], [0.0, 0.0, 35.6]], "upper_face's_atoms_that_lack_neighbours": ["Ir at 2.27 8.77 29.40; 6 neighbours; moved by -0.08 -0.04 -0.20; bonds -3.9%; d centre -2.85 eV", "Ir at 5.46 6.63 29.22; 7 neighbours; moved by -0.02 +0.03 -0.15; bonds -2.7%; d centre -2.99 eV", "Ir at 3.91 4.42 29.01; 7 neighbours; moved by +0.00 +0.02 -0.14; bonds -2.5%; d centre -2.98 eV", "Ir at 2.34 2.20 28.79; 7 neighbours; moved by -0.01 -0.01 -0.14; bonds -2.4%; d centre -2.95 eV", "Ir at 0.79 0.01 28.57; 7 neighbours; moved by +0.01 +0.01 -0.14; bonds -2.5%; d centre -2.98 eV", "Ir at 6.30 11.11 28.39; 8 neighbours; moved by +0.03 -0.04 -0.09; bonds -1.7%; d centre -3.12 eV", "Ir at 4.65 8.98 28.28; 10 neighbours; moved by -0.05 +0.03 +0.03; bonds -0.4%; d centre -3.40 eV", "Ir at 3.12 6.71 28.05; 11 neighbours; moved by -0.01 -0.03 +0.02; bonds -0.7%; d centre -3.76 eV", "Ir at 1.56 4.53 27.85; 11 neighbours; moved by -0.01 -0.01 +0.05; bonds -0.4%; d centre -3.74 eV", "Ir at 4.69 2.33 27.63; 11 neighbours; moved by +0.00 -0.01 +0.05; bonds -0.4%; d centre -3.75 eV", "Ir at 3.14 0.11 27.41; 11 neighbours; moved by +0.01 -0.03 +0.06; bonds -0.3%; d centre -3.71 eV", "Ir at 3.94 11.29 27.17; 11 neighbours; moved by +0.02 +0.00 +0.04; bonds -0.3%; d centre -3.70 eV"]}}, "terrace's_surface_energy_J_per_m2": {"r²SCAN+rVV10": 3.53, "PBEsol": 3.342, "RPBE": 2.619, "LDA": 3.501}, "terrace's_work_function_eV": {"r²SCAN+rVV10": 5.01, "PBEsol": 5.04, "RPBE": 4.78, "LDA": 5.28}, "bulk_lattices_ang": {"r²SCAN+rVV10": {"a": 3.848}, "PBEsol": {"a": 3.835}, "RPBE": {"a": 3.888}, "LDA": {"a": 3.826}}, "doubts": ["Some of these results are doubtful; see the notes after them."], "notes_on_the_results": {"doubts": ["A numerical check moves PBEsol's 283 meV by 45 meV, so the values may be off by about as much.", "The thinner slab moves PBEsol's dipole of -0.051 debye by 0.040, so the dipoles are only rough."]}, "run_times": ["r²SCAN+rVV10 fit of a bulk lattice, in VASP (1 atoms): 113 s on 16 vCPUs (AMD EPYC).", "PBEsol fit of a bulk lattice, in VASP (1 atoms): 34 s on 16 vCPUs (AMD EPYC).", "RPBE fit of a bulk lattice, in VASP (1 atoms): 33 s on 16 vCPUs (AMD EPYC).", "LDA fit of a bulk lattice, in VASP (1 atoms): 56 s on 16 vCPUs (AMD EPYC).", "PBEsol relaxation of a slab, in VASP, 2 runs (80 to 106 atoms): 1,566 to 3,894 s each on 32 vCPUs (AMD EPYC).", "r²SCAN+rVV10 single point of a slab, in VASP, 3 runs (80 to 106 atoms): 1,218 to 46,086 s each on 32 vCPUs (AMD EPYC, Intel Xeon).", "PBEsol relaxation of a slab, in VASP, 15 runs (10 to 24 atoms): 464 to 4,107 s each on 16 vCPUs (AMD EPYC, Intel Xeon).", "r²SCAN+rVV10 single point of a slab, in VASP, 19 runs (10 to 24 atoms): 1,045 to 14,156 s each on 16 vCPUs (AMD EPYC, Intel Xeon).", "PBEsol single point of a slab, in VASP, 3 runs (80 to 106 atoms): 5,914 to 19,051 s each on 32 vCPUs (AMD EPYC).", "PBEsol single point of a slab, in VASP, 18 runs (10 to 24 atoms): 356 to 4,240 s each on 16 vCPUs (AMD EPYC, Intel Xeon).", "RPBE single point of a slab, in VASP (106 atoms): 19,141 s on 32 vCPUs (AMD EPYC).", "RPBE single point of a slab, in VASP, 16 runs (10 to 24 atoms): 398 to 4,263 s each on 16 vCPUs (AMD EPYC, Intel Xeon).", "LDA single point of a slab, in VASP (106 atoms): 10,939 s on 32 vCPUs (Intel Xeon).", "LDA single point of a slab, in VASP, 18 runs (10 to 24 atoms): 371 to 4,477 s each on 16 vCPUs (AMD EPYC, Intel Xeon)."]}